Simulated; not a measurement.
{"property": "capture of carriers at a defect's level", "host": "monoclinic HfO₂", "formula": "HfO2", "space_group": "P2_1/c", "defect": "Al on a site of Hf next to an interstitial Cu", "symbol": "Al_Hf–Cu_i", "level": "(0/-1)", "series": ["Capture at the levels of Al_Hf–Cu_i in monoclinic HfO₂", "Capture at the (0/-1) level of Al_Hf in monoclinic HfO₂, alone and with a neighbouring defect", "Capture at the (0/-1) level of Cu_i in monoclinic HfO₂, alone and with a neighbouring defect"], "method": "Every value is calculated by DFT, and not measured, in our plane-wave PAW DFT code. Each is under its method's name: the screened hybrid HSE06; DD-r²SCAN, which is r²SCAN with a share of 1/ε∞ = 0.22 of unscreened exact exchange; the middle-range hybrid HISS; or plain r²SCAN, whose gap is too narrow. The cell has 144 sites, on r²SCAN's lattice, with one mean-value k-point and smooth cutoffs centred on 510 eV (HSE06 and HISS) and 540 eV (DD-r²SCAN and r²SCAN). Each charge's start came from a search of many sites, shapes and spins in r²SCAN and HSE06, on an earlier build. HSE06 relaxed those starts. To find two states that a downhill path joins, one charge's structure is then given the other charge and relaxed. Each method relaxed both states at those spins, and followed each along the line through the minima, with closed shells kept unpolarised. Lower electronic states were searched for at both minima's structures, and not at the other points. The points take a looser SCF tolerance than the default, which moved a test's energy by under 0.2 meV. Where the carrier leaves its orbital on the defect, the difference of the two curves is extended as a straight line. Levels have Kumagai and Oba's correction (Phys. Rev. B 89, 195205), and count from that method's own band edges. The ions beyond the cell are added, as a second vibration that a point charge displaces, to the relaxation energies, Huang–Rhys factors, light, barriers and cross-sections. Cross-sections follow Alkauskas, Yan and Van de Walle (Phys. Rev. B 90, 075202), on each method's anharmonic curves. All take HSE06's electron–phonon coupling with the bands within 26 meV of the edge, uncorrected for the cell's charge, and a point charge's Sommerfeld factor at HSE06's harmonic mean mass. That analysis is by our own code. There is no spin–orbit coupling, dispersion term, vibrational entropy or narrowing of the gap by vibrations.", "lab_check": {"result": "This kind missed most of the marks that were set before it was compared with measurements. Only its levels passed. The figures are HSE06's, mostly for Si, Ge and GaN, and no gate oxide or silicon nitride was checked.", "levels": "Passed in HSE06 and DD-r²SCAN, and missed in the other two. 55 of 57 were found, and missed by 0.13 eV on average (10% of the gap), and by up to 0.67. DD-r²SCAN's missed by 0.13, HISS's by 0.18 and r²SCAN's by 0.28. Differences within a host missed by 0.14 eV, which is 90% of their mean size, though those over 0.2 eV had the right sign in 93% of pairs. The only three in oxides (Ga₂O₃ and ZnO) were all about 0.4 eV too shallow (34 to 71% of their depth). HSE06's gaps of GaN and AlN are 8% too narrow, and the other hybrids' 5 to 16% too wide. Oxides' gaps may be further off.", "relaxation_energies": "Missed. 20 were too large by 0.17 eV on average (53% of the measured mean), as an offset and not a factor, and the other hybrids' were larger still. In GaN about 0.07 eV of that comes from how the measured ones are defined. Changes within a host were good to 28%, and those over 0.1 eV had the right sign in 96% of pairs. Ten phonon energies were 37% too low, largely as they leave out the ions beyond the cell.", "light": "Missed. All 16 energies were too low, by 0.45 eV on average (17%; DD-r²SCAN's missed by 12% and HISS's by 11%) and by up to 1.3 in ZnO, though changes over 0.2 eV within a host all had the right sign. Ten widths in GaN were within 11% on average, but their order was unreliable.", "cross_sections": "Missed badly. 30 of 44 got a value. The 16 that release under three times their relaxation energy were off by a median factor of 10, and by up to 10⁵. The other 14 were off by a median factor of about 6,000, and by up to 10¹⁰ or more, nearly all too low, as were all 7 at attractive centres.", "barriers": "Missed. The cross-sections' own had a value for only 11, which missed by 0.02 eV on average, or as much as their size. Of the 16 classical barriers on the curves, 8 were under 0.1 eV, and the rest were 0.12 to 2.3 eV. So a high barrier or a small cross-section here doesn't show that the real capture is slow."}, "known_error": "A random sample, of 69 levels of 25 defects, was repeated in HSE06 in a cell about twice as large, at one k-point. In gaps over 2 eV the levels moved by 0.3% of the gap on average, the relaxation energies by 1.5% of their mean and the barriers by 5% of theirs. In narrower gaps those were 1.3%, 7% and 27%, the last mostly in a few cases. Cross-sections typically moved under twofold, but at worst by over 10⁵ (in Ge). By the later, fuller set of those repeats, about one in nine distances between the minima, and one in seven Huang–Rhys factors, moved by 10% or more. Searching 26 crossings in all coordinates changed their barriers by about 20% of their mean, and lowered 5 by over 0.1 eV. In a small cell, VASP's HSE06 repeated 172 sums of the two relaxation energies to 0.3% of their mean in the wider gaps, and to 0.5% in the narrower. In one more it ended in another electronic state, and was 55% higher. A barrier that rests on an extended curve is rough. Searching 61 defects again, with three times the random moves, found a lower state at 7 of their 183 stable charges (4%).", "definitions": "Q is the mass-weighted distance along the straight line from the higher charge's minimum (x = 0) to the lower's (x = 1). A charge's relaxation energy is its energy at the other's structure above its own minimum. Its phonon energy is from the cell's curvature along Q about that minimum, and its Huang–Rhys factor counts the phonons in its relaxation. A barrier on the curves is the least classical energy at which the two states meet, with the carrier at its band's edge. Tunnelling or a crossing off the line can make a real activation energy far lower, and a repulsive centre's field adds to it. Marcus's is (released − λ)²/4λ, for the mean relaxation energy λ, where the two are within twofold. A capture is inverted if it releases more than the final charge's relaxation energy. Light's energies are vertical ones, between the level and that band's edge. They're given where they lie in the gap and both charges keep the carrier on the defect, and don't show that it glows. A width is at half height, for a Gaussian. It takes one vibration along the line for all those in the cell, and so is narrower than they would give wherever soft and stiff ones both take part. A cross-section is for direct capture by many phonons alone, into one final structure, and is the coefficient over √(3kT/m), with the density-of-states mass. It leaves out capture through excited or hydrogen-like states, other vibrations, Auger capture and light, so a real one can be far larger. The carrier is taken to be in its band, though many oxides trap holes by themselves. A host's atom between the sites, with an empty site beside it, has sometimes just swung aside by about 1 Å, with its bonds whole. A small v is a vacancy.", "notes_with_values_in_HSE06_unless_they_name_another_method": ["In this host HSE06 traps a hole with no defect, about 0.11 eV from its band's edge. So a defect binds one only by as much as its level is deeper than that.", "Some of these results are doubtful; see the notes after them."], "band_gap_eV": {"HSE06": 5.72, "DD-r²SCAN": 6.58, "HISS": 6.58, "r²SCAN": 4.59}, "level_above_valence_band_eV": {"HSE06": 5.66, "DD-r²SCAN": 6.18, "HISS": 6.44, "r²SCAN": 4.78}, "distance_between_the_minima_u½Å": {"HSE06": 11.88, "DD-r²SCAN": 11.88, "HISS": 11.7, "r²SCAN": 12.33}, "longest_move_of_an_atom_Å": {"HSE06": 1.31, "DD-r²SCAN": 1.31, "HISS": 1.28, "r²SCAN": 1.39}, "part_of_each_relaxation_energy_from_ions_beyond_the_cell_eV": 0.28, "states": [{"charge": 0, "net_spin_μB": 0, "structure_in_HSE06": "One Al lies 0.55 Å from a 7-fold site of Hf, with 5 O at 1.78 to 2.05 Å and 1 Cu at 2.42 Å. One Cu lies between the sites, with 5 O at 2.00 to 2.21 Å, 1 Al at 2.42 Å and 2 Hf at 2.80 to 2.82 Å. Those two atoms are 2.42 Å apart.", "relaxation_energy_eV": {"HSE06": 1.8, "DD-r²SCAN": 1.89, "HISS": 1.94, "r²SCAN": 1.73}, "phonon_energy_meV": {"HSE06": 18, "DD-r²SCAN": 18, "HISS": 18, "r²SCAN": 18}, "Huang_Rhys_factor": {"HSE06": 89.0, "DD-r²SCAN": 93.0, "HISS": 94.0, "r²SCAN": 84.0}}, {"charge": -1, "net_spin_μB": 1, "structure_in_HSE06": "One Al lies 0.54 Å from a 7-fold site of Hf, with 5 O at 1.84 to 1.99 Å and 1 Cu at 2.52 Å. One Cu lies between the sites, with 3 O at 1.91 to 2.48 Å, 1 Al at 2.52 Å and 3 Hf at 2.60 to 2.84 Å. Those two atoms are 2.52 Å apart.", "relaxation_is_a_rough_one_from_an_extended_curve_in": "HSE06, DD-r²SCAN, HISS and r²SCAN", "relaxation_energy_eV": {"HSE06": 1.02, "DD-r²SCAN": 1.16, "HISS": 1.17, "r²SCAN": 1.02}, "phonon_energy_meV": {"HSE06": 15, "DD-r²SCAN": 15, "HISS": 15, "r²SCAN": 15}, "Huang_Rhys_factor": {"HSE06": 52.0, "DD-r²SCAN": 60.0, "HISS": 61.0, "r²SCAN": 52.0}}], "electron_capture": {"reaction": "Al_Hf–Cu_i(0) + e⁻ → Al_Hf–Cu_i(-1)", "centre": "neutral", "energy_released_eV": {"HSE06": 0.06, "DD-r²SCAN": 0.4, "HISS": 0.14, "r²SCAN": -0.19}, "barrier_rests_on_an_extended_curve_in": "HSE06, DD-r²SCAN, HISS and r²SCAN", "Marcus's_barrier_eV": {"HSE06": 0.32, "DD-r²SCAN": 0.21, "HISS": 0.32, "r²SCAN": 0.45}, "absorbed_light_that_frees_the_carrier_eV": {"HSE06": 1.86, "DD-r²SCAN": 2.29, "HISS": 2.07, "r²SCAN": 1.54}, "direct_multiphonon_cross_section_at_300_K_cm²": {"HSE06": 2e-21, "DD-r²SCAN": 3e-18, "HISS": 1.8e-21, "r²SCAN": "under 1e-24"}, "its_range_among_the_hybrids_in_decades": 3.2, "in_HSE06": {"coupling_eV_per_u½Å": 0.0066, "coupling_taken_at": "Al_Hf–Cu_i(-1)", "Sommerfeld_factor_at_300_K": 1.0, "coefficient_at_300_K_cm³_per_s": 1.9e-14, "cross_section_cm²": {"150 K": "under 1e-24", "450 K": 2.7e-19}, "its_activation_energy_near_300_K_eV": 0.38}}, "hole_capture": {"reaction": "Al_Hf–Cu_i(-1) + h⁺ → Al_Hf–Cu_i(0)", "centre": "attractive", "energy_released_eV": {"HSE06": 5.66, "DD-r²SCAN": 6.18, "HISS": 6.44, "r²SCAN": 4.78}, "barrier_on_the_curves_eV": {"HSE06": "over 2.5", "DD-r²SCAN": "over 2.5", "HISS": "over 2.5", "r²SCAN": "over 2.5"}, "Marcus's_barrier_eV": {"HSE06": "over 2.5", "DD-r²SCAN": "over 2.5", "HISS": "over 2.5", "r²SCAN": 2.11}, "emitted_light_eV": {"HSE06": 3.86, "DD-r²SCAN": 4.29, "HISS": 4.5, "r²SCAN": 3.05}, "its_width_at_0_K_eV": {"HSE06": 0.39, "DD-r²SCAN": 0.39, "HISS": 0.4, "r²SCAN": 0.38}, "doubts_on_the_cross_section": "In HSE06 the capture releases over three times its relaxation energy, where one vibration gives far too little, and other routes usually take over. An attractive centre often captures much faster through its hydrogen-like states.", "direct_multiphonon_cross_section_at_300_K_cm²": {"HSE06": "under 1e-24", "DD-r²SCAN": "under 1e-24", "HISS": "under 1e-24", "r²SCAN": "under 1e-24"}, "in_HSE06": {"coupling_eV_per_u½Å": 0.0019, "coupling_taken_at": "Al_Hf–Cu_i(-1)", "Sommerfeld_factor_at_300_K": 15.0}}, "agreement_between_methods": {"the_level_lies": {"in the gap's upper half": "HSE06, DD-r²SCAN and HISS", "outside the gap": "r²SCAN"}, "the_lower_barrier_on_the_curves_is": {"the electron's": "HSE06, DD-r²SCAN, HISS and r²SCAN"}, "the_electron's_capture_is": {"not inverted": "HSE06, DD-r²SCAN, HISS and r²SCAN"}, "the_hole's_capture_is": {"inverted": "HSE06, DD-r²SCAN, HISS and r²SCAN"}, "range_of_λ_among_the_hybrids_as_percent_of_its_mean": 9}, "atoms_in_HSE06": {"orbital_that_takes_the_carrier": "By Löwdin's projections at x = 0.5 and one k-point, which can make like atoms differ, it has 26% on Hf1 (mostly d), 18% on Hf2 (mostly d), 8% on Cu1 (mostly s) and 8% on Hf4 (mostly d), and 7% on the half of the atoms that is furthest from the defect.", "bonds_and_near_distances_that_change_most_Å_from_0_to_-1": ["O5–Cu1 1.997 → 2.992", "Hf3–Cu1 3.677 → 2.835", "O5–Al1 2.653 → 1.990", "O6–Al1 2.046 → 2.541", "O8–Cu1 2.093 → 2.560", "O7–Cu1 2.078 → 2.530"], "columns": "atom | place at x = 0, in Å from the defect's middle | move to x = 1, in Å | moments at x = 0 and 1, in μB | Bader charges likewise", "nearest_atoms": ["Al1 | 0.45 0.21 -1.10 | 0.24 -0.33 0.13 | 0.00 0.00 | 2.57 2.57", "Cu1 | -0.45 -0.21 1.10 | -1.00 0.39 -0.76 | 0.00 0.20 | 0.62 0.30", "O1 | -0.24 0.85 -2.62 | 0.09 -0.09 0.18 | 0.00 0.00 | -1.48 -1.45", "O2 | 1.98 1.27 -1.51 | 0.08 -0.09 0.07 | 0.00 0.00 | -1.50 -1.50", "O3 | -1.10 -0.87 -0.91 | 0.19 -0.24 -0.12 | 0.00 0.06 | -1.46 -1.43", "O4 | 1.53 -1.26 -1.74 | 0.15 -0.12 -0.11 | 0.00 0.00 | -1.49 -1.50", "O5 | 1.24 -1.27 0.95 | 0.01 0.20 -0.28 | 0.00 0.00 | -1.38 -1.49", "O6 | -0.49 1.61 0.06 | -0.03 0.23 0.06 | 0.00 0.01 | -1.43 -1.34", "O7 | -1.63 -1.77 1.82 | -0.01 -0.07 0.05 | 0.00 0.05 | -1.36 -1.36", "O8 | -1.08 0.87 2.78 | 0.01 -0.01 0.00 | 0.00 0.01 | -1.36 -1.37", "Hf1 | -2.86 -0.22 2.53 | 0.04 -0.01 -0.02 | 0.00 0.19 | 2.74 2.62", "Hf2 | -2.32 -2.38 -0.14 | -0.02 0.03 0.07 | 0.00 0.15 | 2.77 2.65", "Hf3 | -2.26 2.74 -0.13 | -0.05 0.10 0.03 | 0.00 0.01 | 2.77 2.73", "Hf4 | -4.57 0.21 -0.55 | 0.06 -0.01 0.04 | 0.00 0.07 | 2.77 2.73"]}, "curves_in_HSE06": {"columns": "x | Q in u½Å | the cell's energy in eV above its own minimum, of Al_Hf–Cu_i(0) | of Al_Hf–Cu_i(-1). Brackets mark a point that the curve leaves out, as one charge's electrons are changing their state there or before it, and a dash one that wasn't obtained.", "points": ["-0.52 | -6.17 | 2.654 | (2.798)", "-0.41 | -4.90 | 1.452 | (1.607)", "-0.30 | -3.54 | 0.650 | (0.814)", "-0.18 | -2.16 | 0.208 | (0.379)", "0.00 | 0.00 | 0.000 | (0.179)", "0.10 | 1.19 | 0.045 | (0.226)", "0.20 | 2.38 | 0.160 | (0.335)", "0.30 | 3.56 | 0.319 | (0.420)", "0.40 | 4.75 | 0.499 | 0.428", "0.50 | 5.94 | 0.682 | 0.390", "0.60 | 7.13 | 0.856 | 0.316", "0.70 | 8.32 | 1.018 | 0.219", "0.80 | 9.50 | 1.172 | 0.116", "0.90 | 10.69 | 1.332 | 0.034", "1.00 | 11.88 | 1.515 | 0.000", "1.21 | 14.39 | 2.105 | 0.213", "1.34 | 15.97 | 2.735 | 0.638", "1.49 | 17.65 | 3.775 | 1.453", "1.61 | 19.18 | 5.234 | 2.687"]}, "host_crystal": {"primitive_cell_Å": ["5.1136 0.0000 -0.0068", "0.0000 5.1816 0.0000", "-0.8647 0.0000 5.2237"], "supercell_matrix": [[-1, 2, -1], [1, 2, 1], [2, -1, -1]], "nearest_image_Å": 12.4, "means_over_directions_in_r²SCAN": {"optical_permittivity": 4.55, "static_permittivity": 17.6, "mean_longitudinal_optical_phonon_meV": 83}, "masses_of_one_band_and_valley_in_HSE06": {"electron": {"density_of_states": 1.6, "harmonic_mean": 1.3}, "hole": {"density_of_states": 3.1, "harmonic_mean": 2.7}}}, "notes_on_the_results": {"notes_with_values_in_HSE06_unless_they_name_another_method": ["Al_Hf–Cu_i(-1) is never the lowest charge (a negative U), by at least 0.38 eV: 0 and -2 are equal at 5.28 eV from the valence band's edge.", "In HSE06, DD-r²SCAN, HISS and r²SCAN an atom moves by over 0.6 Å, so one straight vibration describes the change only roughly.", "In r²SCAN the level lies outside the gap, so one of the two charges would give up its carrier to a band."]}, "run_times": ["HSE06 relaxation and search for lower electronic states in our DFT code, 3 runs (145 atoms): 33 to 51 s each on one H100.", "HSE06 in our DFT code: both charges' relaxations, the points of both curves, and the searches for lower electronic states (145 atoms): 324 s on one H100.", "HSE06 relaxation of the perfect supercell, and band edges in the primitive cell, in our DFT code (144 atoms): 19 s on one H200.", "HSE06 electron–phonon couplings with the band edges in our DFT code (145 atoms): 117 s on one H100.", "DD-r²SCAN in our DFT code: both charges' relaxations, the points of both curves, and the searches for lower electronic states (145 atoms): 452 s on one H100.", "DD-r²SCAN relaxation of the perfect supercell, and band edges in the primitive cell, in our DFT code (144 atoms): 17 s on one H200.", "HISS in our DFT code: both charges' relaxations, the points of both curves, and the searches for lower electronic states (145 atoms): 468 s on one H100.", "HISS relaxation of the perfect supercell, and band edges in the primitive cell, in our DFT code (144 atoms): 49 s on one H200.", "r²SCAN in our DFT code: both charges' relaxations, the points of both curves, and the searches for lower electronic states (145 atoms): 2,057 s on 32 vCPUs (AMD EPYC 9755).", "r²SCAN relaxation of the perfect supercell, and band edges in the primitive cell, in our DFT code (144 atoms): 20 s on 32 vCPUs (AMD EPYC)."]}